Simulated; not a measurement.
{"formula": "Cs3Cd2Br2Cl5", "space_group": "I4/mmm", "property": "band gap", "method": {"name": "HSE06, without phonons or spin–orbit coupling, but for the values that name the coupling", "program": "dft", "known_error": "In our tests on 31 oxides and halides of Zn, Cd, Ga, In, Ge, Sn or Sb, HSE06's gap was nearly always narrower than the measured one, by 0.55 eV on average."}, "notes": ["Coordinates of k are in the reciprocal axes of the conventional cell."], "structure": {"cell": {"a": 5.259, "c": 27.724}, "sites": [["Cs", "2a", 0, 0, 0], ["Cs", "4e", 0, 0, 0.1773], ["Cd", "4e", 0, 0, 0.405], ["Br", "4e", 0, 0, 0.3071], ["Cl", "2b", 0, 0, 0.5], ["Cl", "8g", 0, 0.5, 0.0912]], "relaxed_in": "r²SCAN+rVV10", "starting_structure": "a calculated one from the Alexandria database"}, "values": {"band_gap_eV": 3.6, "gap_type": "indirect", "valence_top_at": "zone-boundary point k = (0.5, 0.5, 0)", "conduction_bottom_at": "Γ", "least_direct_gap_eV": 3.88, "least_direct_gap_at": "Γ", "band_gap_with_spin_orbit_eV": 3.55}, "ground_state": {"method": "r²SCAN+rVV10", "program": "dft", "energy_above_hull_meV_per_atom": 0, "band_gap_eV": 2.95, "magnetic_order": "none"}, "notes_on_the_results": {"notes": ["The gap with spin–orbit coupling is HSE06's, less the 0.05 eV that the coupling takes from the gap in r²SCAN on this structure."]}, "run_times": {"this_property": ["HSE06 single point with band energies (12 atoms, 25 k-points, bands at 4 k-points): 18 s on 16 vCPUs (Intel Xeon).", "r²SCAN single point, 2 runs (12 atoms): 9 s (25 k-points) and 16 s (100 k-points) on 4 vCPUs (Intel Xeon).", "r²SCAN single point with band energies, 2 runs (12 atoms, 25 k-points): 8 s (bands at 10 k-points) and 16 s (bands at 29 k-points) on 4 vCPUs (Intel Xeon).", "r²SCAN+SOC single point with band energies (12 atoms, 25 k-points, with a search for the band edges over many further k-points): 9 s on 16 vCPUs (AMD EPYC).", "Together these used 10 vCPU-minutes.", "Of these, the runs added for a study of the band edges with spin–orbit coupling (methods run: r²SCAN, r²SCAN+SOC) used 5.7 vCPU-minutes.", "A calculation may also rest on runs that weren't added for it."]}}